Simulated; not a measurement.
{"defect": "interstitial H", "place": "0.2 Å into the Si₀.₇₅Ge₀.₂₅ from interface 1, strained Si₀.₇₅Ge₀.₂₅(110) under SiO₂", "stack": "SiO₂ on strained Si₀.₇₅Ge₀.₂₅(110)", "series": ["interstitial H in a stack of SiO₂ on strained Si₀.₇₅Ge₀.₂₅(110), by its depth at interface 1, strained Si₀.₇₅Ge₀.₂₅(110) under SiO₂"], "model": "The clean cell has 231 atoms and is 10.9 × 11.5 Å in the plane. It repeats 19 Å of Si₀.₇₅Ge₀.₂₅ and 12 Å of amorphous SiO₂, with no vacuum. In the plane the Si₀.₇₅Ge₀.₂₅ has r²SCAN's lattice constant of Si (a = 5.444 Å). The alloy has its share of Ge in each plane, at random, but its atoms that bond to the film's anions are all Si, and so are those that bear H. Its band edges are those of a 16-atom cell, which in r²SCAN lay within 0.06 eV (about 10% of the gap) of the mean of six random 64-atom ones. The film is one small, fully bonded network of about 2.3 g/cm³, which stands in for the glass. The channel's atoms with one, two and three bonds to O number 10, 1 and 0 at interface 1, and 10, 0 and 0 at interface 2. The cell has the bonds of a model of SiO₂ on Si(110). That is one of 48 networks that were annealed by switching bonds under a model of springs, with six H atoms on chosen sorts of site. The learned potential PET-MAD relaxed the lowest, and r²SCAN chose among eight for a low energy, a clean gap, a small field in the channel and a usual density. The cell was aged until 47 anneals and pushes with PET-MAD proposed nothing that r²SCAN put 0.01 eV lower. r²SCAN then relaxed its atoms and its period. A real interface has many local structures, and this is only one.", "method": "Plane-wave PAW DFT in our DFT code, with waves that fade out about a cutoff of 510 eV and end at 561, the one k-point (¼, ¼, ¼) and 0.01 eV of Gaussian smearing. The meta-GGA r²SCAN and the screened hybrid HSE06 each relaxed all the atoms, at a fixed lattice. The learned potential PET-MAD, which knows no charge, relaxed 74 starts near this site and proposed 32 forms. Rough neutral single points, and then the relaxed states' orbitals, suggested which charges could be stable with the Fermi level between about -1.6 and 2.5 eV on HSE06's scale below. No charge past ±4 was tried, nor past ±2 in a cell that differs from the clean one only by an O atom or an added H. r²SCAN relaxed the likeliest forms, and some that were built by rule, with the charge +1, 0 or −1. In each charge that it held, it also relaxed any new form among the lowest two that another learned potential found from those forms and 32 or more distortions. That search had two rounds, whose starts and forms are counted together, repeats included. The second had more and other distortions, and handed up to twice as many forms to r²SCAN. HSE06 relaxed the lowest of them and further starts, with the charge +1, 0 or −1. Each charge's lowest state was then solved again, in every functional, with a free spin and a search for lower electronic states. A charge counts only if it stays at the defect. Its periodic images are removed by this study's own solution of Komsa and Pasquarello's model, with a Gaussian charge and a fitted dipole between layers of calculated permittivity, lined up at the far atoms. As a check, HSE06 relaxed each state again in a cell of twice the area, without that search. A layer's band edges are calculated apart, in the same functional on a k-mesh, and lined up by the potential at its inner atoms. They are the bulk material's, and lack a thin layer's confinement, though a monolayer's are those of the lone sheet. A crystal's have r²SCAN's shift from spin–orbit coupling, which nothing else has, and a glass's lie in the tails of its bands. No energy has vibrations or temperature.", "known_errors": "Against 10 measured levels of dangling bonds at Si and SiC under SiO₂, HSE06 was 0.58 eV off on average (28% of the gap). That failed our check, as it did no better between like cases than predicting no change. On Si its +1/0 levels were on average 0.31 eV too low (28%), and its 0/−1 levels 0.13 eV too high (12%). On SiC those of a C adatom over a second-layer C, which may not be the measured centre, were 2.01 eV too high (62%). Against 46 measured levels of main-group defects in bulk crystals, placed in the middle of such stacks' channels, HSE06 gave a value for 43, and was 0.13 eV off on average (7% of the gap). That missed our marks, but beat predicting no change between like cases. Against 24 measured levels of transition metals placed likewise, HSE06 was 0.18 eV off on average (13% of the gap). That passed our check. Against 9 measured levels in insulators, which are less surely assigned, HSE06 gave a value for 7, and was 0.54 eV off on average (8% of the insulator's calculated gap), mostly too low. That missed our marks, but beat predicting no change between like cases. Against 36 measured valence offsets at insulators, HSE06 was 0.73 eV off on average (36% of their size), mostly too low. That missed our marks, but beat predicting no change between like cases. HSE06's isotropic hyperfine couplings were a median of 22% from 9 measured ones. That missed our marks, but beat predicting no change between like cases. A 4×4 k-mesh moved r²SCAN's formation energies of seven defects by up to 0.03 eV (about 1%) in a stack on Si that is 12 Å wide, and a Si vacancy's by 0.18 eV (about 5%) in one of 11 Å. The search for forms had one round unless the method says two, and it can miss a lower one, above all in a glass. After one round, a harder search put some charge over 0.1 eV lower in r²SCAN in 18 of 70 random defects, by 0.55 eV on average (19% of those formation energies) and up to 1.3. After two, a third round did so in 8 of 50 others, by 0.47 eV on average (23% of those formation energies) and up to 1.0. A state with fewer than two unpaired electrons had our DFT code's light search for lower electronic states, and its standard one lowered none of 180 such states. In 139 defects, VASP's r²SCAN levels on the same structures differed by 0.02 eV on average (0.8% of the first layer's HSE06 gap).", "notes": ["In HSE06's charge 0 the defect's rebonding has left Si119 short of a bond, about 5 Å away and 1.1 Å into the Si₀.₇₅Ge₀.₂₅ from interface 1, strained Si₀.₇₅Ge₀.₂₅(110) under SiO₂. In charge 0 an unpaired electron is centred there. In HSE06's charge −1 the defect's rebonding has left Ge105 short of a bond, about 5 Å away and 2.6 Å into the Si₀.₇₅Ge₀.₂₅ from interface 1, strained Si₀.₇₅Ge₀.₂₅(110) under SiO₂. A carrier on such an atom counts as staying at the defect, but the place given and the model of the images don't follow it there. ", "In charge −1 it lies 0.8 Å into the amorphous SiO₂ from interface 1, strained Si₀.₇₅Ge₀.₂₅(110) under SiO₂.", "At a level outside the gap of Si₀.₇₅Ge₀.₂₅, one of the two charges would in time give its carrier to those bands. It stays at the defect here, since this thin cell's gap is wider or its own atoms hold it."], "conventions": "Edges, levels and orbitals count from each functional's own valence edge of Si₀.₇₅Ge₀.₂₅, where that layer comes nearest to the defect. A formation energy has the Fermi level there, and exchanges atoms with H₂ molecules. Atoms keep their numbers in the clean stack. The near atoms' places count from the defect's centre, with z across the layers. Each is at its periodic image nearest that, so a bond may cross the cell's edge. An IAO charge is an atom's charge in our DFT code's intrinsic atomic orbitals. A distortion includes any shift of whole layers against each other, which so small a cell can exaggerate.", "band_edges_eV": {"HSE06": {"Si₀.₇₅Ge₀.₂₅": {"valence": 0.0, "conduction": 0.9}, "amorphous SiO₂": {"valence": -3.81, "conduction": 3.66}}, "HISS": {"Si₀.₇₅Ge₀.₂₅": {"valence": 0.0, "conduction": 1.16}, "amorphous SiO₂": {"valence": -4.31, "conduction": 4.23}}, "TASK": {"Si₀.₇₅Ge₀.₂₅": {"valence": 0.0, "conduction": 0.82}, "amorphous SiO₂": {"valence": -3.56, "conduction": 4.94}}, "r²SCAN": {"Si₀.₇₅Ge₀.₂₅": {"valence": 0.0, "conduction": 0.55}, "amorphous SiO₂": {"valence": -3.2, "conduction": 3.16}}, "G₀W₀ from HSE06, in the bulk crystal, on HSE06's scale, with no like correction to the defect's levels": {"known_error": "G₀W₀'s edges aren't shown to be better than the hybrids'. It has no vertex terms or vibrations, its gap of Si is 1.41 eV, or 26% over the 1.12 measured at room temperature, and a start from r²SCAN made seven crystals' gaps 6 to 15% narrower.", "Si₀.₇₅Ge₀.₂₅": {"valence": -0.55, "conduction": 0.61}}}, "lowest held charges as the Fermi level rises through the gap of Si₀.₇₅Ge₀.₂₅": {"HSE06": ["+1", "−1"], "HISS": ["+1", "−1"], "TASK": ["+1", "−1"], "r²SCAN": ["+1", "−1"]}, "charge_transition_levels": [{"charges": "+1/0", "eV": {"HSE06": 1.03, "HISS": 1.2, "TASK": 0.83, "r²SCAN": 0.74}, "against Si₀.₇₅Ge₀.₂₅": {"over the conduction edge": ["HSE06", "HISS", "TASK", "r²SCAN"]}, "in_HSE06": {"both_charges_can_be_the_lowest": false, "mass_weighted_distortion_angstrom_root_u": 7.1, "note": "The two charges differ in their bonds, so the distortion and any relaxation energy include that rebonding, which may have a barrier.", "from the edges of Si₀.₇₅Ge₀.₂₅, eV": {"over_valence": 1.03, "under_conduction": -0.13}, "from the edges of amorphous SiO₂, eV": {"over_valence": 4.84, "under_conduction": 2.63}, "at the fixed atoms of charge 0": {"vertical_level_eV": -0.19, "relaxation_energy_eV": 1.21}, "eV in a cell of twice the area": 1.04}}, {"charges": "+1/−1", "eV": {"HSE06": 0.67, "HISS": 0.88, "TASK": 0.49, "r²SCAN": 0.41}, "against Si₀.₇₅Ge₀.₂₅": {"in the gap": ["HSE06", "HISS", "TASK", "r²SCAN"]}, "in_HSE06": {"both_charges_can_be_the_lowest": true, "mass_weighted_distortion_angstrom_root_u": 14.1, "note": "The two charges differ in their bonds, so the distortion and any relaxation energy include that rebonding, which may have a barrier.", "from the edges of Si₀.₇₅Ge₀.₂₅, eV": {"over_valence": 0.67, "under_conduction": 0.23}, "from the edges of amorphous SiO₂, eV": {"over_valence": 4.48, "under_conduction": 2.99}, "eV in a cell of twice the area": 0.69}}, {"charges": "0/−1", "eV": {"HSE06": 0.31, "HISS": 0.56, "TASK": 0.14, "r²SCAN": 0.09}, "against Si₀.₇₅Ge₀.₂₅": {"in the gap": ["HSE06", "HISS", "TASK", "r²SCAN"]}, "in_HSE06": {"both_charges_can_be_the_lowest": false, "mass_weighted_distortion_angstrom_root_u": 11.3, "note": "The two charges differ in their bonds, so the distortion and any relaxation energy include that rebonding, which may have a barrier.", "from the edges of Si₀.₇₅Ge₀.₂₅, eV": {"over_valence": 0.31, "under_conduction": 0.59}, "from the edges of amorphous SiO₂, eV": {"over_valence": 4.12, "under_conduction": 3.35}, "at the fixed atoms of charge 0": {"vertical_level_eV": 1.29, "relaxation_energy_eV": 0.98}, "eV in a cell of twice the area": 0.33}}], "U = E(q+1) + E(q−1) − 2E(q), in eV, by q": {"0": {"HSE06": -0.72, "HISS": -0.64, "TASK": -0.69, "r²SCAN": -0.65}}, "charge_states": [{"charge": "+1", "formation_energy_eV": {"HSE06": 0.48, "HISS": 0.29, "r²SCAN": 0.68}, "in_HSE06": {"net_spin_moment_mu_B": 0, "atoms": [{"atom": "H232", "bonds_angstrom": {"Si117": 1.478}, "iao_charge": -0.08}, {"atom": "Si117", "bonds_angstrom": {"H232": 1.478, "O205": 1.764, "Si113": 2.293, "Ge106": 2.328}, "bond_angles_degrees": [98.7, 105.7, 106.7, 111.2, 116.3, 116.7], "iao_charge": 0.55, "iao_charge_in_the_clean_stack": 0.55}, {"atom": "Si119", "bonds_angstrom": {"O186": 1.62, "O205": 1.813, "Si112": 2.32, "Si97": 2.36}, "bond_angles_degrees": [86.1, 99.8, 111.0, 111.5, 121.0, 126.3], "iao_charge": 0.91, "iao_charge_in_the_clean_stack": 0.49}], "new_bonds_angstrom": {"Si117–H232": 1.48, "Si119–O205": 1.81}, "broken_bonds_angstrom": {"Si117–Si119": 3.15}, "largest_move_of_a_host_atom_angstrom": {"within 5 Å": 1.27, "beyond": 0.34}, "included_correction_for_periodic_images_eV": 0.06, "near_atoms_angstrom": {"H232": [0.12, -0.58, 0.32], "Si117": [1.08, -0.97, -0.74], "O176": [-1.95, 0.3, 0.92], "O193": [0.56, 2.66, 0.65], "Si116": [-2.75, 0.58, -0.51], "Si113": [2.78, 0.56, -0.68], "Si118": [1.41, 2.48, -0.75], "H123": [1.87, 0.57, 2.22], "O205": [1.47, -2.59, -0.18], "Si108": [-1.4, 0.68, -2.55], "Ge106": [0.0, -1.25, -2.78], "Si142": [-1.89, 0.82, 2.45], "O179": [-1.19, -3.08, 0.42], "O175": [-0.98, -0.14, 3.39], "Si137": [0.31, -3.43, 0.85], "O207": [-1.34, 2.34, 2.39], "Si122": [3.21, 0.51, 1.62], "Si119": [2.98, -3.47, -0.64], "O186": [3.9, -3.14, 0.66], "Si112": [1.66, -5.38, -0.71], "Si97": [4.21, -3.19, -2.64]}}, "change of HSE06's formation energy in a cell of twice the area, eV": -0.02, "higher_forms_without_the_electronic_search": {"r²SCAN": [{"eV_higher": 0.28, "net_spin_moment_mu_B": 0, "new_bonds_angstrom": {"O179–H232": 0.99}}, {"eV_higher": 0.34, "net_spin_moment_mu_B": 0, "new_bonds_angstrom": {"O205–H232": 0.99}}, {"eV_higher": 0.41, "net_spin_moment_mu_B": 0, "new_bonds_angstrom": {"O176–H232": 1.0}}, {"eV_higher": 0.47, "net_spin_moment_mu_B": 0, "new_bonds_angstrom": {"Si113–H232": 1.59, "Si117–H232": 1.64}, "broken_bonds_angstrom": {"Si113–Si117": 2.86}}, {"eV_higher": 0.57, "net_spin_moment_mu_B": 0, "new_bonds_angstrom": {"Si112–O205": 1.77, "Si117–H232": 1.5, "Si119–O205": 1.74}, "broken_bonds_angstrom": {"Si112–Si119": 3.18, "Si117–O205": 2.91}}, {"eV_higher": 0.6, "net_spin_moment_mu_B": 0, "new_bonds_angstrom": {"O193–H232": 0.99}}, {"eV_higher": 1.02, "net_spin_moment_mu_B": 0, "new_bonds_angstrom": {"Si118–H232": 1.48}, "broken_bonds_angstrom": {"Si109–Si118": 3.48}}]}}, {"charge": "0", "formation_energy_eV": {"HSE06": 1.51, "HISS": 1.49, "r²SCAN": 1.41}, "in_HSE06": {"net_spin_moment_mu_B": 1, "atoms": [{"atom": "H232", "bonds_angstrom": {"Si117": 1.484}, "iao_charge": -0.13}, {"atom": "Si119", "bonds_angstrom": {"O186": 1.648, "Si97": 2.306, "Si112": 2.341}, "bond_angles_degrees": [109.5, 111.5, 115.7], "iao_charge": 0.52, "iao_charge_in_the_clean_stack": 0.49}, {"atom": "Si117", "bonds_angstrom": {"H232": 1.484, "O205": 1.655, "Si113": 2.316, "Ge106": 2.339}, "bond_angles_degrees": [98.1, 101.8, 102.6, 113.0, 115.9, 120.7], "iao_charge": 0.63, "iao_charge_in_the_clean_stack": 0.55}], "new_bonds_angstrom": {"Si117–H232": 1.48}, "broken_bonds_angstrom": {"Si117–Si119": 3.11}, "largest_move_of_a_host_atom_angstrom": {"within 5 Å": 0.79, "beyond": 0.08}, "hirshfeld_spins": {"Si119": 0.43, "Si97": 0.08, "Si117": 0.07}, "hyperfine_couplings_MHz": [{"atom": "Si119", "isotope": "Si-29", "isotropic": -356.3, "principal_values": [-468.8, -302.0, -298.2]}, {"atom": "O205", "isotope": "O-17", "isotropic": -54.5, "principal_values": [-69.3, -47.3, -46.8]}, {"atom": "Si97", "isotope": "Si-29", "isotropic": -43.6, "principal_values": [-55.5, -39.2, -36.1]}, {"atom": "O186", "isotope": "O-17", "isotropic": -8.3, "principal_values": [-24.8, -0.3, 0.2]}], "localised_orbitals": [{"eV": -0.1, "spin": "up", "filling": 1.0, "share_on_the_near_atoms": 0.7, "largest_shares": {"Si119": 0.32, "Si97": 0.07, "Si99": 0.06}}], "included_correction_for_periodic_images_eV": 0.0, "near_atoms_angstrom": {"H232": [0.0, 0.0, 0.0], "Si117": [1.01, -0.89, -0.62], "O176": [-2.04, 0.31, 0.93], "O205": [1.04, -2.18, 0.41], "Si116": [-2.75, 0.59, -0.55], "O193": [0.61, 2.76, 0.66], "Si113": [2.77, 0.61, -0.69], "Si108": [-1.33, 0.67, -2.54], "H123": [1.89, 0.57, 2.22], "Ge106": [0.07, -1.29, -2.73], "Si118": [1.48, 2.6, -0.74], "Si142": [-1.92, 0.84, 2.44], "Si137": [0.11, -3.37, 1.01], "O179": [-1.43, -3.18, 0.58], "O175": [-1.05, -0.15, 3.4], "O207": [-1.3, 2.33, 2.37], "Si122": [3.22, 0.57, 1.59], "Si119": [3.08, -3.2, -0.83], "O186": [3.9, -2.99, 0.58], "Si112": [1.69, -5.09, -0.75], "Si97": [4.37, -3.28, -2.74]}}, "change of HSE06's formation energy in a cell of twice the area, eV": 0.0, "higher_forms_without_the_electronic_search": {"HSE06": [{"eV_higher": 0.16, "net_spin_moment_mu_B": 1, "new_bonds_angstrom": {"Si113–H232": 1.6}}], "r²SCAN": [{"eV_higher": 0.12, "net_spin_moment_mu_B": 1, "new_bonds_angstrom": {"Si118–H232": 1.5}, "broken_bonds_angstrom": {"Si109–Si118": 2.99}}, {"eV_higher": 0.15, "net_spin_moment_mu_B": 1, "new_bonds_angstrom": {"Si113–H232": 1.49}, "broken_bonds_angstrom": {"Ge105–Si113": 3.84}}, {"eV_higher": 0.4, "net_spin_moment_mu_B": 1, "new_bonds_angstrom": {"Si113–H232": 1.83, "Si117–H232": 1.54}, "broken_bonds_angstrom": {"Si113–Si117": 3.25}}]}}, {"charge": "−1", "formation_energy_eV": {"HSE06": 1.82, "HISS": 2.05, "r²SCAN": 1.5}, "in_HSE06": {"net_spin_moment_mu_B": 0, "atoms": [{"atom": "H232", "bonds_angstrom": {"Si113": 1.5}, "iao_charge": -0.11}, {"atom": "Ge105", "bonds_angstrom": {"Si95": 2.427, "Si104": 2.435, "Si103": 2.44}, "bond_angles_degrees": [98.9, 99.5, 100.0], "iao_charge": -0.35, "iao_charge_in_the_clean_stack": -0.08}, {"atom": "Si113", "bonds_angstrom": {"H232": 1.5, "Si117": 2.316, "Si122": 2.316, "Si118": 2.327}, "bond_angles_degrees": [95.4, 95.6, 97.9, 115.0, 115.5, 126.0], "iao_charge": -0.07, "iao_charge_in_the_clean_stack": -0.2}], "new_bonds_angstrom": {"Si113–H232": 1.5}, "broken_bonds_angstrom": {"Ge105–Si113": 3.45}, "largest_move_of_a_host_atom_angstrom": {"within 5 Å": 1.32, "beyond": 0.24}, "included_correction_for_periodic_images_eV": -0.03, "near_atoms_angstrom": {"H232": [0.49, 0.54, 1.05], "Si113": [1.77, 0.58, 0.27], "O176": [-1.98, 0.33, 0.88], "O205": [0.41, -2.15, 0.3], "Si117": [1.47, -1.47, -0.77], "Si116": [-2.71, 0.58, -0.6], "Si108": [-1.26, 0.66, -2.55], "Ge106": [0.16, -1.28, -2.73], "Si118": [1.39, 2.67, -0.69], "Si142": [-1.89, 0.89, 2.38], "O193": [0.38, 3.28, 0.47], "O175": [-1.03, -0.11, 3.36], "O207": [-1.29, 2.39, 2.32], "Si137": [-0.11, -3.5, 0.99], "Si122": [3.24, 0.59, 2.06], "O179": [-1.69, -3.57, 0.67], "H123": [2.57, 0.77, 3.37], "Ge105": [4.03, 0.59, -2.34], "Si95": [2.97, 0.61, -4.53], "Si103": [-5.3, -1.26, -2.67], "Si104": [-5.31, 2.45, -2.6]}}, "change of HSE06's formation energy in a cell of twice the area, eV": 0.02, "higher_forms_without_the_electronic_search": {"HSE06": [{"eV_higher": 0.09, "net_spin_moment_mu_B": 0, "new_bonds_angstrom": {"Si116–H232": 1.53}}], "r²SCAN": [{"eV_higher": 0.11, "net_spin_moment_mu_B": 0, "new_bonds_angstrom": {"Si116–H232": 1.53}}, {"eV_higher": 0.27, "net_spin_moment_mu_B": 0, "new_bonds_angstrom": {"Si115–H232": 1.52}}, {"eV_higher": 0.31, "net_spin_moment_mu_B": 0, "new_bonds_angstrom": {"Si117–H232": 1.54}}, {"eV_higher": 1.53, "net_spin_moment_mu_B": 0, "new_bonds_angstrom": {"Si90–Si117": 2.62, "O205–H232": 0.97}, "broken_bonds_angstrom": {"Si117–O205": 2.88}}]}}], "agreement_of_the_functionals": {"formation_energies_of_one_sign": "3 of 3"}, "run_times": ["r²SCAN relaxation in our DFT code, 35 runs (231 to 232 atoms): 51 to 776 s each on 16 vCPUs (AMD EPYC, Intel Xeon, Intel Xeon 6975P-C).", "search of the defect's forms with the learned potential PET-MAD, 2 runs (232 atoms): 578 to 727 s each on 16 vCPUs (AMD EPYC).", "r²SCAN single point with a search for lower states in our DFT code, 5 runs (231 to 232 atoms): 155 to 220 s each on 16 vCPUs (AMD EPYC, Intel Xeon).", "r²SCAN rough single points on the proposed forms in our DFT code, 8 runs (232 atoms): 82 to 204 s each on 16 vCPUs (AMD EPYC, Intel Xeon).", "relaxations with a learned potential, and not DFT, 6 runs (232 atoms): 5 to 16 s each on one shared H100.", "HSE06 relaxation in our DFT code, 6 runs (231 to 232 atoms): 279 to 1,242 s each on 16 vCPUs (AMD EPYC, AMD EPYC 9755, Intel Xeon).", "HSE06 single point with a search for lower states in our DFT code (231 atoms): 31 s on one H200.", "HSE06 single point with a search for lower states in our DFT code, 5 runs (232 atoms): 842 to 1,251 s each on 32 vCPUs (AMD EPYC, AMD EPYC 9755, Intel Xeon).", "HISS single point with a search for lower states in our DFT code, 3 runs (232 atoms): 519 to 779 s each on 32 vCPUs (AMD EPYC).", "HISS single point with a search for lower states in our DFT code (231 atoms): 48 s on one H200.", "TASK single point with a search for lower states in our DFT code, 4 runs (231 to 232 atoms): 124 to 355 s each on 16 vCPUs (AMD EPYC, Intel Xeon).", "HSE06 relaxation in our DFT code (462 atoms): 39 s on one H200.", "HSE06 relaxation in our DFT code, 3 runs (463 atoms): 39 to 69 s each on one H100."]}